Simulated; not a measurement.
{"formula": "Sr2CaBr6", "space_group": "P4_2/mnm", "property": "refractive index and optical absorption", "method": {"name": "r²SCAN+rVV10 by independent particles, moved to HSE06's gap, without excitons, local fields, phonons or spin–orbit coupling", "program": "dft", "known_error": "In our tests on 54 crystals with direct gaps over 1.2 eV, it missed the refractive index measured below the gap by 3% on average, while Abbe numbers were about a quarter too high, and absorption near the edge was often only half the measured."}, "notes": ["The onsets rest on HSE06's gap, which is too narrow in such halides, and leave out excitons, which lower a real edge and so take back part of that error. In our tests on five, that gap lay from 1.5 eV under the measured edge of absorption to 0.3 above it.", "The remaining notes are on the crystal's structure and ground state.", "The gap of a halide in r²SCAN+rVV10 is typically 25 to 35% too narrow, by our tests."], "values": {"refractive_index_at_long_wavelengths": 1.71, "electronic_permittivity": 2.94, "refractive_index_at_589_nm": 1.74, "refractive_index_at_589_nm_by_polarisation": {"across c": 1.73, "along c": 1.76}, "birefringence_at_long_wavelengths": 0.025, "birefringence_at_589_nm": 0.026, "abbe_number": 35, "onset_of_direct_absorption_at_1_per_μm_eV": 5.99, "onset_above_band_gap_eV": 0.3, "onset_of_direct_absorption_at_10_per_μm_eV": 6.64, "direct_absorption_at_589_nm_per_μm": 0, "efficiency_of_an_ideal_solar_cell_0.5_μm_thick_by_direct_absorption_percent": 0.0}, "structure": {"cell": {"a": 6.959, "c": 13.6}, "sites": [["Sr", "4e", 0, 0, 0.3334], ["Ca", "2a", 0, 0, 0], ["Br", "4f", 0.2943, 0.2943, 0], ["Br", "8j", 0.3064, 0.3064, 0.3404]], "relaxed_in": "r²SCAN+rVV10", "starting_structure": "a calculated one from the Alexandria database"}, "ground_state": {"method": "r²SCAN+rVV10", "program": "dft", "energy_above_hull_meV_per_atom": 46, "magnetic_order": "none"}, "notes_on_the_results": {"notes": ["Every transition is moved up by 0.61 eV, which makes the least direct gap 5.69 eV, as in HSE06. That is also its band gap.", "The transition across r²SCAN+rVV10's least direct gap, at Γ, is forbidden or nearly so: its Kane energy 2|p|²/m is under 0.01 eV. The first transition at that point whose mean Kane energy is 1 eV or more lies 0.26 eV higher.", "Direct absorption that is under 1 per μm, but can still matter in a thick piece, begins at the least direct gap of 5.69 eV.", "Some polarisation reaches 1 per μm at 5.97 eV, and at 6.19 eV all of them do, a spread of 0.21 eV. By axis, it is first reached at 5.97 eV across c and 6.19 eV along c.", "Up to 13 eV, the mean ε₂, smoothed by 0.1 eV, has peaks of 4.7 at 7.1 eV, 5.3 at 7.9 eV and 4.3 at 9.3 eV."]}, "run_times": {"this_property": ["HSE06 single point with band energies (18 atoms, 8 k-points, bands at 3 k-points): 18 s on 16 vCPUs (Intel Xeon).", "r²SCAN+rVV10 single point with independent-particle optics (18 atoms, 32 k-points, 16-point k-mesh for the optics, 213 bands, k·p interpolation between the k-points): 6.4 min on 4 vCPUs (Intel Xeon).", "r²SCAN+rVV10 single point with independent-particle optics (18 atoms, 32 k-points, 1 k-point for the optics, 89 empty bands): 59 s on 4 vCPUs (Intel Xeon).", "Together these used 34 vCPU-minutes."]}}